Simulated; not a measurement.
{"formula": "BaNbRuAs2", "space_group": "I-4m2", "property": "optical response and colour of a metal", "method": {"name": "r²SCAN", "program": "dft", "known_error": "In our tests on 21 metals, its reflectance near 633 nm missed the measured one by 4 percentage points in the median, but by 19 to 28 in copper, TiN and AuAl₂, and in an earlier test by 38 in VN."}, "notes": ["The spectrum is that of independent particles, without local fields or spin–orbit coupling. The free electrons' damping isn't calculated, but taken as 0.1 eV. The transitions between bands are smeared by 0.1 eV, and their lifetimes, which would smooth peaks and dips, are left out.", "A reflectance is a flat surface's at normal incidence, and the colour is that of its mirror reflection in daylight. They and ε are means over polarisations. The film is free-standing and has that mean ε, and the sunlight is AM1.5G. The sphere is far smaller than the wavelength, and a value for a range is a mean over photon energy. The dip is the lowest clear local minimum from 390 to 750 nm, and its place is only rough.", "The lowest plasmon is taken as the first energy at which ε₁ rises through zero with an ε₂ under 2, or under 5 if that zero is sharp. The strongest peak of energy loss can lie far higher. Over 8 eV ε₁ often grazes zero, so the plasmon can be many eV wide, and another zero could have counted. Its energy hasn't been tested against measurement."], "values": {"unscreened_plasma_energy_of_free_electrons_eV": 2.64, "least_unscreened_plasma_energy_over_polarisations_eV": 1.01, "polarisation_of_plasmon_and_onset": "across c", "lowest_plasmon_eV": 11.7, "interband_onset_eV": null, "reflectance_percent": {"450 nm": 42, "550 nm": 38, "633 nm": 43, "650 nm": 44}, "permittivity_at_633_nm": {"ε1": 4.8, "ε2": 14}, "dip_in_reflectance": {"wavelength_nm": 560, "reflectance_percent": 37}, "interband_ε2": {"0.5 eV": 30, "0.75 eV": 19, "1 eV": 17, "1.25 eV": 19, "1.5 eV": 13, "2 eV": 13, "3 eV": 11, "5 eV": 8.5}, "colour_CIELAB": {"L*": 69, "a*": 2, "b*": -3, "C*": 4}, "sunlight_absorbed_by_an_opaque_piece_percent": 55, "daylight_through_a_10_nm_film_percent": 35, "width_of_hyperbolic_range_eV": 0.0, "absorption_of_a_small_sphere_in_water_um2_per_um3": {"400 to 700 nm": 14, "700 to 1350 nm": 6.3}, "mean_interband_ε2_from_800_to_2500_nm": 19}, "structure": {"cell": {"a": 4.007, "c": 14.042}, "sites": [["Ba", "2a", 0, 0, 0], ["Nb", "2c", 0, 0.5, 0.25], ["Ru", "2d", 0, 0.5, 0.75], ["As", "4e", 0, 0, 0.364]], "relaxed_in": "r²SCAN", "starting_structure": "a calculated one from the Alexandria database"}, "ground_state": {"method": "r²SCAN", "program": "dft", "energy_above_hull_meV_per_atom": 66, "magnetic_order": "none"}, "notes_on_the_results": {"notes": ["The free electrons' plasma energy is 2.64 eV (3.2 across c and 1.0 along c). The plasmon is given for light polarised across c, where the crystal conducts best. That polarisation's ε₁ first rises through zero at 0.85 eV, but with an ε₂ of 23 that is too damped to count as a plasmon. The lowest zero that is sharp, or has little loss, is the plasmon at 11.70 eV.", "Up to 8 eV, the mean ε₂ of the transitions between bands has a local peak of 10 at 4.6 eV. For light polarised across c, the ε₂ of the transitions between bands is already over 1 at 0.3 eV, the lowest energy that is looked at, so no onset is given. A clear window, in which it stays under 1 just above the plasmon, is looked for only where the plasmon lies under 5 eV.", "At 633 nm, depending on the polarisation, it reflects 45% across c and 38% along c, a contrast of 8 points by the unrounded values.", "Between 0.5 and 5 eV, a small sphere of it in water absorbs with its most prominent peak at 1.56 eV, where its cross-section for each volume is 9.9 μm² per μm³ and ε is 1.7 + 12i for the polarisation that absorbs most. By 5 eV that cross-section has risen further, to 47. The sphere's plasmon needs ε₁ near −3.5 and a small ε₂.", "From 0.3 eV, the lowest energy that is looked at, to 0.84 eV, ε₁ is negative for one polarisation and positive for another, and that is the widest of several such stretches. But to count as hyperbolic it has to be larger in size than ε₂ in both, and no such range is 0.05 eV wide. Within that stretch it comes nearest at 0.40 eV, where ε is −33 + 64i across c and 19 + 13i along c."]}, "run_times": {"this_property": ["r²SCAN single point with independent-particle optics (5 atoms, 512 k-points, 83 bands, k·p interpolation between the k-points): 55 s on 4 vCPUs (AMD EPYC)."]}}